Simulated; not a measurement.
{"formula": "Pr2Co14Al3", "space_group": "R-3m", "property": "plasma frequency and Fermi velocity", "method": {"name": "r²SCAN", "program": "Our DFT code and BoltzTraP2 26.3.1", "known_error": "In our tests on 28 metals, its plasma frequencies missed the measured ones by 13% in the median and were mostly too high, most of all in the magnets Fe and FeSn, at 1.7 and 2.6 times the measured."}, "notes": ["BoltzTraP2 interpolated the bands from 1794 irreducible k-points. The sums over the Fermi surface are at 300 K, without spin–orbit coupling. The plasma frequency is Drude's, unscreened. All electrons are taken to have one mean free path λ, which isn't calculated. Correlations that make electrons heavier are left out.", "These are the figures of the magnetic order that is given, and can change much with that order.", "The remaining notes are on the crystal's structure and ground state.", "Pr is calculated as trivalent, with its 4f electrons held in the core, so their moment and levels are left out. Its PAW file is pslibrary's, regenerated with an added f projector that was set by agreement with VASP.", "r²SCAN puts the magnetic metals Cr, Fe and Co too low in energy beside many of their compounds, so one that has been made can seem unstable, most of all where that element is among its competing phases.", "r²SCAN can give a metal moments that are too large, or that the real one lacks, and can choose the wrong order."], "values": {"plasma_frequency_eV": 2.85, "rms_fermi_velocity_1e5_m_per_s": 2.07, "resistivity_times_mean_free_path_1e-16_ohm_m2": 17.7, "lowest_plasma_frequency_eV": 2.6, "highest_plasma_frequency_eV": 3.3, "resistivity_times_mean_free_path_along_best_axis_1e-16_ohm_m2": 14.2, "resistivity_times_mean_free_path_along_worst_axis_1e-16_ohm_m2": 20.1, "spin_polarisation_of_current_percent": 69}, "structure": {"cell": {"a": 8.445, "c": 12.486}, "sites": [["Pr", "6c", 0, 0, 0.3395], ["Co", "6c", 0, 0, 0.0892], ["Co", "18f", 0.2878, 0, 0], ["Co", "18h", 0.164, 0.836, 0.4971], ["Al", "9d", 0.5, 0, 0.5]], "relaxed_in": "r²SCAN", "starting_structure": "a calculated one from the Materials Project"}, "ground_state": {"method": "r²SCAN", "program": "our DFT code", "energy_above_hull_meV_per_atom": 123, "magnetic_order_without_4f_moments": "ferromagnetic"}, "notes_on_the_results": {"notes": ["The plasma frequency is 2.60 eV in the ab plane and 3.30 along c, with a root mean square of 2.85.", "The resistivity times λ is 20.1 × 10⁻¹⁶ Ω m² in the ab plane and 14.2 along c, with a harmonic mean of 17.7.", "The mean plasma frequency is 2.62 eV for the majority spin and 1.13 eV for the minority spin, which add in squares. In these sums the two spins have 0.23 and 0.75 states per eV and atom, with root-mean-square velocities of 3.94 and 0.94 × 10⁵ m/s. With one relaxation time, the current's spin polarisation is 69%, in favour of the majority spin."]}, "run_times": {"this_property": ["Our DFT code, r²SCAN single point with band energies, 22 runs (19 atoms, 400 k-points, spin-polarised): from 21 s (bands at 50 k-points) to 2.1 min (bands at 160 k-points) on 16 vCPUs, summing to 24 min.", "BoltzTraP2, band interpolation and Boltzmann transport, 5 runs (19 atoms, 27 bands): from 8 s (50 irreducible k-points) to 61 s (1,794 irreducible k-points) on 4 vCPUs (AMD EPYC), summing to 1.7 min.", "Together these used 6.6 vCPU-hours."]}}